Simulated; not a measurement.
{"formula": "NaBrO3", "space_group": "P2_13", "property": "the electronic and static permittivities, Born charges and optical vibrations at Γ", "method": {"name": "the dielectric response, starting from the crystal as relaxed in r²SCAN+D4", "program": "our DFT code", "run_in": "r²SCAN+D4", "as_run": ["Our DFT code calculated the response to a field by perturbation theory in r²SCAN, and the vibrations at Γ from displacements in r²SCAN+D4, for the relaxed crystal."], "by_quantity": ["birefringence: r²SCAN, of the electrons alone, at long wavelengths; in size", "electronic permittivity: r²SCAN", "refractive index: r²SCAN, of the electrons alone, at long wavelengths"], "in_general": "Perturbation theory gives the electronic permittivity and, except in most magnets, the Born charges. Where it can't take the ground state's functional, another stands in. Harmonic vibrations give the ions' part. Against measurements, r²SCAN's electronic permittivity was typically 5% off (HSE06's 2%), at worst 31% high or 66% low, and the top frequency 3%. Across 120 crystals, r²SCAN's static permittivity was typically 4% off below 20, and 21% above. Our DFT code gives the electrons' response and force constants. A repeat uses VASP. Our own scripts take slopes where runs give only forces or Berry phases, impose symmetry and sum rules, find the modes, and apply Gonze and Lee's formulas."}, "notes": ["Our DFT code calculated the response to a field by perturbation theory in r²SCAN, and the vibrations at Γ from displacements in r²SCAN+D4, for the relaxed crystal."], "structure": {"cell": {"a": 6.633}, "sites": [["Na", "4a", 0.0775, 0.0775, 0.0775], ["Br", "4a", 0.4033, 0.4033, 0.4033], ["O", "12b", 0.0057, 0.2156, 0.401]], "relaxed_in": "r²SCAN+D4", "starting_structure": "a measured one from the Crystallography Open Database"}, "values": {"electronic_permittivity": "2.7 (in r²SCAN)", "static_permittivity": 5.8, "refractive_index": "1.645 (in r²SCAN)", "birefringence": "0 (in r²SCAN)", "lowest_optical_vibration_at_Γ_in_cm⁻¹": 69, "highest_vibration_at_Γ_without_the_longitudinal_shift_in_cm⁻¹": 827, "highest_vibration_at_Γ_with_the_longitudinal_shift_in_cm⁻¹": 847}, "notes_on_the_results": {"notes": ["Electronic permittivity ε∞, with the ions held: 2.70. Well below the gap and above the vibrations, the mean gives a refractive index of 1.645.", "Born charges in e, as means over directions: Na +1.16, Br +2.58 (principal values +2.04, +2.85 and +2.85), O −1.25 (principal values −2.08, −0.85 and −0.81).", "Static permittivity, with the ions free and the cell held: 5.78. Of the 3.08 that the ions add to the mean, 0.81 comes from the vibration at 162 cm⁻¹ (kinetic energy 54% Na and 39% O), 0.65 from that at 82 cm⁻¹ (44% Br, 35% O and 21% Na) and 0.41 from that at 143 cm⁻¹ (68% O and 28% Na). The polar vibrations' mean frequency, weighted by what each adds and taken over inverse squares, is 137 cm⁻¹.", "Optical vibrations at Γ, without the longitudinal shift, run from 69 to 827 cm⁻¹, and number 57. The lowest one's kinetic energy is 47% Br, 38% O and 15% Na, and the highest one's 86% O and 14% Br. With the field that a long polar wave brings, the highest frequency in any direction is 847 cm⁻¹, and that vibration's kinetic energy is 80% O and 20% Br."]}, "run_times": {"this_calculation": ["Our DFT code, r²SCAN+D4 finite-difference Γ-point phonons with their ground state (20 atoms, 32 k-points): 2.7 min on 16 vCPUs (AMD EPYC).", "Our DFT code, r²SCAN DFPT permittivity and Born charges with their ground state (20 atoms, 32 k-points, 32-point k-mesh for the field's response in a reduced basis): 56 s on 16 vCPUs (AMD EPYC).", "Together these used 58 vCPU-minutes."]}}